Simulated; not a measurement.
{"title": "Ligand's removal by a reducing agent's fragment, on bare Al(111): first SiF₄ dissociates at its bond to F; and in this step the two parts join again and leave", "sort": "ligand's removal by a reducing agent's fragment", "process": "Steps of this sort occur in the reducing step of a metal's deposition. These molecules and this surface are one of many combinations that were calculated for comparison, and need not be a working process.", "equation": "F* + SiF₃* → SiF₄", "notation": "A star marks what is bound to the surface.", "surface": "bare Al(111), carrying the product of SiF₄ → SiF₃* + F*. Its Si atom is bonded to one Al of the face's own", "molecules": ["SiF₄, silicon tetrafluoride"], "series": [{"series": "on several surfaces: first SiF₄ dissociates at its bond to F; and in this step the two parts join again and leave", "what_changes": "the surface", "here": "bare Al(111)"}, {"series": "on bare Al(111): first a precursor of Si dissociates at its bond to F; and in this step the two parts join again and leave", "what_changes": "the rest of the precursor", "here": "SiF₄"}], "method": {"slab": "The slab was cut from the bulk crystal, with 4 atomic layers. The lowest 2 are held at the bulk's places. The cell has r²SCAN+rVV10's own lattice constants. For this record DFT relaxed all but the 32 held atoms of the slab's 69 (Al₆₄SiF₄), in a periodic cell of 11.28 by 11.28 Å at 120° (1.10 nm²) that is 22.5 Å high.", "dft": "Plane-wave PAW DFT in our DFT code, with a cutoff of 570 eV (around which the plane waves fade out), a 3×3 mesh of k-points centred on Γ, Gaussian smearing of 0.2 eV and a dipole correction. Each gas is one molecule in a box, at the same cutoff. Structures were converged on r²SCAN+rVV10's own forces, to 0.03 eV/Å unless a doubt says otherwise, by our optimiser, in which a learned potential only chooses the next point. Each energy is then a single point with a search for lower electronic states, magnetic ones included. The values in rev-vdW-DF2 and RPBE are such single points on r²SCAN+rVV10's structures, and not those methods' own minima or saddles. RPBE has no dispersion term, so can put a state that dispersion binds, as it does a large adsorbed molecule, far too high.", "search": "Paths were searched with the potential PET-MAD (PET-MAD-S 1.6, learned from r²SCAN without spin), with D3(BJ) added. From 1 choice of reacting atoms it relaxed 190 poses with the bonds half made, tried to climb from 3 of them to saddles, and drove the bonds from 20 other starts, and found 21 paths, repeats included. A second learned potential made 113 further searches for saddles. One of the lowest paths was then tried in DFT. Each saddle has a negative curvature in DFT, and was followed down on both sides. A lower path, or another reaction altogether, may exist.", "zero_point_terms": "They are harmonic, from the vibrations of 7 atoms at and around the reacting bonds, with all the others held. Each is for r²SCAN+rVV10's own states, and needn't suit a method whose value is between others.", "warnings": "The optimiser's points go through the program's interface for dynamics, which can warn of a trajectory's energy whenever the search jumps to an unrelated structure. A real change of electronic state at a given structure shows against its single point, and is then listed as a doubt."}, "known_errors": ["This sort of step hasn't been checked against measurements. Where 17 of our saddles' energies from the gas were set against experiments, mostly for small molecules on silicon and metals, r²SCAN+rVV10 was off by 0.38 eV on average (70% of their mean size), and too low in 16. On the same structures the error was 0.30 eV (55%) in rev-vdW-DF2, 0.28 eV (51%) in RPBE.", "In 97 random steps of this kind, searched with one potential, a second search with twice the tries found a path more than 0.1 eV lower, or one with no barrier, in 16, where barriers averaged 0.9 eV. Three slower ones hadn't ended, and neither search can find a mechanism that wasn't among its routes.", "On our structures, mostly of non-metals, VASP's single points repeated 133 of r²SCAN+rVV10's barriers to 0.008 eV on average (1% of their mean size), and 159 reaction energies to 0.012 eV (1%). A finer k-mesh moved such values by under 0.01 eV on average (under 1%), and by 0.17 eV at most.", "Energies are electronic ones, extrapolated to no smearing, with no zero-point, thermal or entropy terms and no spin–orbit coupling. They hold for this slab and coverage, and the slab's size wasn't varied for this case."], "doubts": ["Some of these results are doubtful; see the notes after them."], "reacting_bonds": {"site_and_mechanism": "from neighbouring sites", "bonds_to_form": ["Si65–F66"], "bonds_free_to_break_or_stay": ["Si65–Al51", "F66–Al52"]}, "outcome": "One saddle was found on the path.", "values": [{"quantity": "barrier", "definition": "The energy of the saddle less that of the surface before the step.", "eV": null, "withheld_because": ["The path's saddle only joins two like structures, in which like atoms have changed places, so it isn't this step's."]}, {"quantity": "reverse barrier, with further reactions", "definition": "The energy of the saddle less that of the path's end. It isn't that of the equation as written, since other bonds have changed too (in the path's end, Si65–F68 parted).", "eV": null, "withheld_because": ["The path's saddle only joins two like structures, in which like atoms have changed places, so it isn't this step's."]}, {"quantity": "reaction energy", "definition": "The energy of the products apart less that of the surface before the step. It's negative where the step releases energy. The surface after was relaxed from this path's end, and may not be in its lowest form.", "eV": {"r²SCAN+rVV10": 0.08, "rev-vdW-DF2": 0.24, "RPBE": -0.34}, "agreement": "The slab's 2 methods with dispersion agree on the sign, and span 0.16 eV. RPBE, without dispersion, has the opposite sign to r²SCAN+rVV10.", "zero_point_term_to_add_eV": {"r²SCAN+rVV10": 0.04}}, {"quantity": "reaction energy before anything leaves, with further reactions", "definition": "The energy of the path's end less that of the surface before the step. It isn't that of the equation as written, since other bonds have changed too (in the path's end, Si65–F68 parted).", "eV": null, "withheld_because": ["The path's saddle only joins two like structures, in which like atoms have changed places, so it isn't this step's."]}, {"quantity": "desorption energy of what leaves, with further reactions", "definition": "The energy of the products apart less that of the path's end. It includes the surface's relaxation afterwards, and no barrier to it was searched for. It isn't that of the equation as written, since other bonds have changed too (in the path's end, Si65–F68 parted).", "eV": null, "withheld_because": ["The path's saddle only joins two like structures, in which like atoms have changed places, so it isn't this step's."]}], "notes": ["The path was built on another form of the surface, to which the potential relaxed it. In DFT that lies 0.06 eV above the prepared one, whose place it takes as the reference.", "A separate search over sites and conformers found no product of this equation alone that lies more than 0.05 eV below this path's.", "No rate is given, since the barrier or the vibrations that were calculated don't support one."], "states": {"about": "All of these are r²SCAN+rVV10's, unless a key names another method. An atom's number is its place in the cell, and a bonded neighbour is any atom within about 1.3 times the sum of the covalent radii, which at a saddle can be a mere contact. Energies count from the surface before the step, with any arriving gas far away. An imaginary wavenumber is from DFT's curvature along a direction that the optimiser's model gave, so its size is a lower limit. Bader's charges are left out where their basins were doubtful, and on a slab with covalent bonds between like atoms, where their signs can mislead. Löwdin's are on another scale, and are too positive by the electrons that their orbitals miss, as their mean shows. Where a molecule has no bound empty level, its LUMO is a state of its box. The dipole is the whole cell's, and is positive where its positive end is on top.", "in_order": [{"state": "the surface before the step", "is": "a minimum", "energy_eV": 0.0, "lengths_Å": {"Si65–F66": 3.59, "Si65–Al51": 2.45, "F66–Al52": 1.69}, "bonded_neighbours_Å": {"Al51": "Si65 2.45, 9 Al at 2.82 to 2.89", "Al52": "F66 1.69, 9 Al at 2.83 to 3.11", "Si65": "F67 1.59, F69 1.59, F68 1.70, Al51 2.45", "F66": "Al52 1.69"}, "loewdin_charges_e": {"Al51": -0.12, "Al52": 0.54, "Si65": 1.54, "F66": -0.54, "mean of all atoms": 0.05}, "work_function_eV": 4.94, "dipole_e_Å": -0.51}, {"state": "the path's start", "is": "a minimum", "energy_eV": 0.0, "lengths_Å": {"Si65–F66": 3.56, "Si65–Al51": 2.45, "F66–Al52": 1.69}}, {"state": "the saddle", "is": "a saddle", "energy_eV": 0.37, "lengths_Å": {"Si65–F66": 2.03, "Si65–Al51": 2.41, "F66–Al52": 1.83}, "angles_deg": {"Al51–Si65–F66": 88, "Al52–F66–Si65": 116}, "imaginary_wavenumber_per_cm": 199, "bonded_neighbours_Å": {"Al51": "Si65 2.41, 9 Al at 2.72 to 2.88", "Al52": "F66 1.83, Al51 2.84, Al64 2.85, Al53 2.86, Al63 2.88, Al56 2.90, Al49 2.91", "Si65": "F67 1.58, F69 1.58, F66 2.03, F68 2.03, Al51 2.41", "F66": "Al52 1.83, Si65 2.03"}, "loewdin_charges_e": {"Al51": -0.16, "Al52": 0.45, "Si65": 1.53, "F66": -0.48, "mean of all atoms": 0.05}, "work_function_eV": 4.8, "dipole_e_Å": -0.42}, {"state": "the path's end", "is": "a minimum", "energy_eV": 0.0, "lengths_Å": {"Si65–F66": 1.7, "Si65–Al51": 2.45, "F66–Al52": 2.08}, "bonded_neighbours_Å": {"Al51": "Si65 2.45, 9 Al at 2.82 to 2.89", "Al52": "F66 2.08, 9 Al at 2.77 to 2.94", "Si65": "F67 1.59, F69 1.59, F66 1.70, Al51 2.45", "F66": "Si65 1.70, Al52 2.08"}, "loewdin_charges_e": {"Al51": -0.12, "Al52": 0.26, "Si65": 1.54, "F66": -0.44, "mean of all atoms": 0.05}, "work_function_eV": 4.94, "dipole_e_Å": -0.51, "other_bonds_since_the_reactants": "Si65–F68 parted"}, {"state": "the surface after the step", "is": "a minimum", "bonded_neighbours_Å": {"Al51": "9 Al at 2.82 to 2.83", "Al52": "9 Al at 2.82 to 2.83"}, "loewdin_charges_e": {"Al51": 0.05, "Al52": 0.05, "mean of all atoms": 0.05}, "work_function_eV": 4.14, "dipole_e_Å": 0.0}, {"state": "the leaving gas", "is": "a molecule of SiF₄", "lengths_Å": {"Si65–F66": 1.56}, "bonded_neighbours_Å": {"Si65": "F67 1.56, F66 1.56, F68 1.56, F69 1.56", "F66": "Si65 1.56"}, "bader_charges_e": {"Si65": 3.4, "F66": -0.85}, "loewdin_charges_e": {"Si65": 2.19, "F66": -0.47, "mean of all atoms": 0.06}, "homo_lumo_gap_eV": {"r²SCAN+rVV10": 10.54}}]}, "structures": {"about": "Positions in Å of the reacting groups and the atoms that hold them, with the vacuum along +z. The slab is periodic in its plane, so two bonded atoms may be printed a cell apart. The minima and saddles are r²SCAN+rVV10's.", "the path's start": "Al50 4.26 -0.85 13.03; Al51 2.82 1.65 12.98; Al52 1.40 4.09 13.27; Si65 3.26 0.94 15.29; F66 1.44 3.98 14.96; F67 2.10 0.49 16.27; F68 4.07 -0.54 15.08; F69 4.30 1.72 16.19", "the saddle": "Al50 4.19 -0.77 13.40; Al51 2.83 1.63 12.75; Al52 1.42 4.01 13.40; Si65 2.80 1.62 15.15; F66 1.79 3.37 15.07; F67 1.71 0.99 16.10; F68 3.81 -0.14 15.07; F69 3.91 2.26 16.08", "the path's end": "Al50 4.24 -0.84 13.27; Al51 2.84 1.62 12.98; Al52 1.39 4.11 13.03; Si65 2.44 2.35 15.29; F66 1.57 3.79 15.08; F67 1.47 1.57 16.27; F68 4.18 -0.75 14.96; F69 3.64 2.87 16.19"}, "notes_on_the_results": {"doubts": ["At the path's end the leaving molecule's central atom is still bonded to the metal. Its release may have a saddle of its own, which wasn't sought, so the largest rise may be too low.", "By the path's end, Si65–F68 parted too. The equation doesn't show that, and the energies include it."]}, "run_times": ["search for the lowest product with the learned potential PET-MAD and D3(BJ), 2 runs (69 atoms): 106 to 317 s each on 16 vCPUs (AMD EPYC).", "first guesses at the step's saddles with the learned potential PET-MAD and D3(BJ), 2 runs (69 atoms): 338 to 423 s each on 16 vCPUs (AMD EPYC).", "relaxations with a learned potential, and not DFT, 2 runs (64 to 69 atoms): 7 to 37 s each on one shared H100.", "checks of the proposed structures with the learned potential PET-MAD and D3(BJ), 3 runs (69 atoms): 15 to 113 s each on 8 vCPUs (AMD EPYC, Intel Xeon).", "r²SCAN+rVV10 relaxation in our DFT code, with the learned potential PET-MAD choosing the steps, 10 runs (64 to 69 atoms): 52 to 94 s each on 16 vCPUs (AMD EPYC, Intel Xeon).", "r²SCAN+rVV10 single point in our DFT code, with a search for lower electronic states, 13 runs (64 to 69 atoms): 102 to 550 s each on 16 vCPUs (AMD EPYC, Intel Xeon, Intel Xeon 6975P-C).", "r²SCAN+rVV10 relaxation of a molecule in our DFT code, with the learned potential PET-MAD choosing the steps, 2 runs (5 atoms): 21 to 48 s each on 8 vCPUs (Intel Xeon).", "r²SCAN+rVV10 single point of a molecule in our DFT code, with a search for lower electronic states, 2 runs (5 atoms): 30 to 42 s each on 8 vCPUs (Intel Xeon).", "search for the step's paths with the learned potential PET-MAD and D3(BJ) (69 atoms): 1,473 s on 16 vCPUs (Intel Xeon).", "searches for saddles and their ends with a learned potential, and not DFT, 2 runs (69 atoms): 25 to 95 s each on one shared H100.", "turning groups about their bonds, with no energies: 2 s on 4 vCPUs (AMD EPYC).", "r²SCAN+rVV10 search for saddles and their ends in our DFT code, with the learned potential PET-MAD choosing the steps (69 atoms): 468 s on 16 vCPUs (AMD EPYC).", "rev-vdW-DF2 single point of a molecule in our DFT code, with a search for lower electronic states (5 atoms): 22 s on 8 vCPUs (AMD EPYC).", "RPBE single point of a molecule in our DFT code, with a search for lower electronic states (5 atoms): 11 s on 8 vCPUs (AMD EPYC).", "rev-vdW-DF2 single point in our DFT code, with a search for lower electronic states (69 atoms): 244 s on 16 vCPUs (Intel Xeon).", "RPBE single point in our DFT code, with a search for lower electronic states (69 atoms): 93 s on 16 vCPUs (AMD EPYC).", "rev-vdW-DF2 single points on 3 structures in our DFT code, with a search for lower electronic states (69 atoms): 356 s on 16 vCPUs (AMD EPYC).", "RPBE single points on 3 structures in our DFT code, with a search for lower electronic states (69 atoms): 241 s on 16 vCPUs (AMD EPYC).", "r²SCAN+rVV10 force constants by finite differences in our DFT code, 4 runs (64 to 69 atoms): 84 to 1,537 s each on 16 vCPUs (AMD EPYC, Intel Xeon).", "r²SCAN+rVV10 force constants by finite differences in our DFT code (5 atoms): 126 s on 8 vCPUs (AMD EPYC)."]}